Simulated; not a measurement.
{"formula": "K3UO4", "space_group": "P2/c", "property": "altermagnetism and spin splitting", "method": {"name": "r²SCAN+U (U = 1 eV on uranium)", "program": "dft", "known_error": "Its classing of a given order agreed with a second analysis for all 137 antiferromagnets in our tests, so it is as sure as the calculated order and structure."}, "notes": ["These values belong to the calculated collinear order, which may well not be the real one, and another order would have others.", "The values leave out spin–orbit coupling.", "The remaining notes are on the crystal's structure and ground state.", "The moments on uranium are the spins alone, without the orbital moment, which opposes the spin and is usually as large or larger. The real moments on uranium, and their order, may be quite different, or they may vanish.", "In our tests on UO₂, CeO₂ and CeF₃, the gap in r²SCAN+U was about 1 to 3 eV too narrow (against the measured gaps in Chen and Kaltsoyannis, J. Phys. Chem. C 126, 11426, 2022; Lukens et al., Chemical Science, 2023; and Itoh et al., Journal of Luminescence, 2009).", "With spin–orbit coupling a gap in r²SCAN+U is usually too narrow, so it needn't be nearer the real one than the gap without.", "r²SCAN+U can choose the wrong magnetic order, or give one to a crystal that really has none."], "caution": "The crystal's structure or ground state is in some doubt; see the notes after the results.", "structure": {"cell": {"a": 6.566, "b": 7.454, "c": 6.217, "beta": 109.37}, "sites": [["K", "2e", 0, 0.1215, 0.25], ["K", "2e", 0, 0.6229, 0.25], ["K", "2f", 0.5, 0.3855, 0.25], ["U", "2f", 0.5, 0.8807, 0.25], ["O", "4g", 0.2913, 0.3128, 0.5605], ["O", "4g", 0.3185, 0.0898, 0.0052]], "relaxed_in": "r²SCAN+U (U = 1 eV on uranium)", "starting_structure": "a guess, made by putting other elements into another crystal's structure, and relaxing or resizing it with learned potentials"}, "values": {"is_altermagnet": false, "largest_spin_moment_within_a_sphere_μB": 0.88}, "ground_state": {"method": "r²SCAN+U", "program": "dft", "energy_above_hull_meV_per_atom": 0, "magnetic_order": "antiferromagnetic"}, "notes_on_the_results": {"notes": ["In the calculated order, spins are opposed in all of the U–U pairs at 3.58 Å. The real crystal's pattern can be another.", "It isn't an altermagnet, since an inversion takes one spin's atoms to the other's, which makes the two spins' bands the same at every k-point. None of the orders that were searched is one.", "The remaining notes are on the crystal's structure and ground state.", "Learned potentials relaxed some other structures of this formula and put them higher, and DFT didn't calculate them, so one may still be lower."]}}